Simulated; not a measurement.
{"formula": "ZrIrSn", "space_group": "P-62c", "property": "relaxed structure and ground state", "method": {"name": "r²SCAN", "program": "VASP 6.6.1", "in_general": "The crystal is relaxed with density functional theory in VASP, a plane-wave PAW code, using r²SCAN, a meta-GGA functional, with spin. DFT starts from a learned potential's guess (PET-MAD or PET-OMat) where that lies near the starting structure, and from the starting structure too where the guess goes far. A few collinear magnetic orders are tried wherever a moment survives, and the relaxation keeps the starting symmetry unless such an order lowers it. All this is at 0 K, for perfectly ordered crystals, without zero-point energy, spin–orbit coupling, a Hubbard U or long-range dispersion forces. VASP gives the energies, forces and stresses, and our own optimiser moves the atoms and the cell, with the stress corrected for the finite cutoff.", "caveats": ["Grey tin, the reference for Sn, really lies about 0.02 eV per atom below white tin, the metal (Mehl et al., arXiv:2010.07168), and r²SCAN makes that 0.13. So a metal's formation energy can be about 0.1 eV too high for each Sn atom, as our fit to measured intermetallics also finds, with a wide scatter. That changes its energy above competing phases only as far as elemental Sn is one of those competing phases."]}, "notes": ["Grey tin, the reference for Sn, really lies about 0.02 eV per atom below white tin, the metal (Mehl et al., arXiv:2010.07168), and r²SCAN makes that 0.13. So a metal's formation energy can be about 0.1 eV too high for each Sn atom, as our fit to measured intermetallics also finds, with a wide scatter. That changes its energy above competing phases only as far as elemental Sn is one of those competing phases."], "values": {"volume_Å3_per_atom": 19.22, "density_g_per_cm3": 11.58, "formation_energy_eV_per_atom": -0.831, "cohesive_energy_eV_per_atom": 6.16, "band_gap_eV": 0.0, "magnetic_order": "none"}, "structure": {"cell": {"a": 7.346, "c": 7.404}, "sites": [["Zr", "6h", 0.0183, 0.4042, 0.25], ["Ir", "2b", 0, 0, 0.25], ["Ir", "4f", "1/3", "2/3", 0.5391], ["Sn", "6g", 0.7297, 0, 0]], "relaxed_in": "r²SCAN", "starting_structure": "a calculated one from the Materials Project", "before_relaxation": {"space_group": "P-62c", "cell": {"a": 7.352, "c": 7.406}, "sites": [["Zr", "6h", 0.0189, 0.4045, 0.25], ["Ir", "2b", 0, 0, 0.25], ["Ir", "4f", "1/3", "2/3", 0.5385], ["Sn", "6g", 0.7296, 0, 0]]}}, "notes_on_the_results": {"notes": ["Relaxed ZrIrSn: space group P-62c, 18 atoms in the primitive cell, 19.22 Å³ per atom, 11.58 g/cm³", "Neighbours: Zr has 5 Ir (2 at 2.84, 1 at 2.90 and 2 at 3.03 Å), 6 Sn (2 at 3.08, 2 at 3.10 and 2 at 3.23 Å) and 4 Zr (2 at 3.71 and 2 at 3.72 Å). Ir1 has 6 Sn at 2.71 Å and 3 Zr at 2.90 Å. Ir2 has 3 Sn at 2.73 Å, 6 Zr (3 at 2.84 and 3 at 3.03 Å) and 1 Ir at 3.12 Å. Sn has 4 Ir (2 at 2.71 and 2 at 2.73 Å) and 6 Zr (2 at 3.08, 2 at 3.10 and 2 at 3.23 Å). The shortest Sn–Sn distance is 3.44 Å.", "Formation energy: −0.831 eV per atom, from ω-Zr (space group P6/mmm, lower in r²SCAN than its usual form), fcc Ir (space group Fm-3m) and grey Sn (space group Fd-3m).", "Cohesive energy: 6.16 eV per atom, from free atoms. The elements' own are Zr 5.68, Ir 7.09, Sn 3.22. These all leave out spin–orbit coupling, which usually lowers a free atom's energy more than a bound one's, and so would probably lower the crystal's cohesive energy by up to about 0.38 eV per atom.", "Magnetism: no moments. No lower state came from starting with parallel spins.", "Band gap (r²SCAN): none, so it is a metal. The density of states at the Fermi level, averaged over about 0.1 eV, is 0.44 per eV per atom."]}, "run_times": {"this_calculation": ["The learned potential PET-MAD, first guess at the structure, which DFT may not use (18 atoms): 11 s on 4 vCPUs (AMD EPYC).", "VASP, r²SCAN single point, 2 runs (18 atoms, light settings): 12 min (3×3×3 k-mesh, spin-polarised) and 13 min (5×5×5 k-mesh) on 4 vCPUs (AMD EPYC).", "VASP, r²SCAN single point, 2 runs (18 atoms): 6.5 min (5×5×5 k-mesh, spin-polarised, light settings) and 11 min (6×6×6 k-mesh) on 16 vCPUs.", "The learned potential PET-OMat, finite-difference Hessian to precondition DFT's relaxation (18 atoms): 14 s on 4 vCPUs (AMD EPYC).", "VASP, r²SCAN relaxation (18 atoms, 4×4×4 k-mesh, 2 steps): 7.7 min on 16 vCPUs (Intel Xeon).", "VASP, r²SCAN single point with band energies (18 atoms, 162 k-points, bands at 56 k-points): 26 min on 16 vCPUs (AMD EPYC).", "Together these used 15 vCPU-hours."]}}